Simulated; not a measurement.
{"formula": "BaMg2Cl6", "space_group": "P-31m", "property": "band gap", "method": {"name": "HSE06, without phonons or spin–orbit coupling, but for the values that name the coupling", "program": "dft"}, "values": {"band_gap_eV": 6.95, "gap_type": "indirect", "valence_top_at": "M", "conduction_bottom_at": "Γ", "least_direct_gap_eV": 7.0, "least_direct_gap_at": "Γ", "band_gap_with_spin_orbit_eV": 6.95}, "structure": {"cell": {"a": 6.508, "c": 6.582}, "sites": [["Ba", "1a", 0, 0, 0], ["Mg", "2d", "1/3", "2/3", 0.5], ["Cl", "6k", 0.3734, 0, 0.2832]], "relaxed_in": "r²SCAN+rVV10", "starting_structure": "a calculated one from the Alexandria database"}, "ground_state": {"method": "r²SCAN+rVV10", "program": "dft", "energy_above_hull_meV_per_atom": 35, "band_gap_eV": 6.24, "magnetic_order": "none"}, "notes_on_the_results": {"notes": ["Spin–orbit coupling doesn't change the gap in r²SCAN on this structure, and so is taken not to change HSE06's."], "on_the_method": {"known_error": "In our tests on 19 halides to which it gave over 6 eV, HSE06 was 2 eV narrower than the measured gap on average."}}, "run_times": {"this_property": ["HSE06 single point with band energies (9 atoms, 3×3×3 k-mesh, bands at 3 k-points): 9 s on 16 vCPUs (AMD EPYC).", "r²SCAN single point, 2 runs (9 atoms): 5 s (4×4×4 k-mesh) and 11 s (192 k-points) on 4 vCPUs.", "r²SCAN single point with band energies, 3 runs (9 atoms, 4×4×4 k-mesh): from 7 s (bands at 12 k-points) to 17 s (bands at 62 k-points) on 4 vCPUs, summing to 35 s.", "r²SCAN+SOC single point with band energies (9 atoms, 4×4×4 k-mesh, with a search for the band edges over many further k-points): 8 s on 16 vCPUs (AMD EPYC).", "Together these used 7.9 vCPU-minutes.", "Of these, the runs added for a study of the band edges with spin–orbit coupling (methods run: r²SCAN, r²SCAN+SOC) used 5.5 vCPU-minutes.", "A calculation may also rest on runs that weren't added for it."]}}